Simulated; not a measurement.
{"series": "Knocking atoms off Si₀.₅Ge₀.₅(100)-(2×1), with one H on each dimer atom, then modified (added O: 2 in the cell, or 1.6 per nm²), along the normal", "what_changes": "the kicked atoms", "about": "These values are gathered from the members' own records, and the series may have further members that aren't given here. A pair of members is compared in the methods that have both. The methods disagree on it if two put it in opposite orders, each by more than any stated margin, and it's otherwise too close to tell if one is within that margin. Signs are counted likewise. A percentage is null where the mean size is within the margin. Agreement between methods doesn't show that they're right.", "quantities": [{"quantity": "the least kick that takes it off, in eV", "methods_and_checks": ["Molecular dynamics in r²SCAN in VASP, on few k-points, with each threshold found to within 3%. Where surfaces are compared, each has one site, chosen for its few bonds to the host, and beside a foreign atom if any is. It needn't be the easiest site. A group's atoms all get the same velocity, and the threshold for a recoil of just one of them could be quite different. A sample was searched again in other functionals. Three thresholds in r²SCAN were checked against electron-beam damage. A threshold's largest part is the energy to free an atom, which was checked by 24 elements' cohesive energies, without zero-point or spin–orbit terms. In r²SCAN those are a mean of 0.36 eV (6%) off, and the differences between elements 0.51 eV (25%), of which 94% have the right sign. The three thresholds meet the marks that were set beforehand, and those differences miss theirs, of 20%. Neither check has a surface of this sort, so it's unchecked."], "members": [{"member": "O from atom 80, with 2 bonds to Si", "note": "OSi leaves.", "r²SCAN": 10.5}, {"member": "SiH from atom 64, with 3 bonds to Ge and O", "note": "After a weaker kick it comes back while moving fast sideways, and might then bounce off.", "r²SCAN": 11.2}, {"member": "SiHO from atom 64, with 3 bonds to Ge and Si", "note": "After a weaker kick it comes back while moving fast sideways, and might then bounce off.", "r²SCAN": 10.0}, {"member": "SiO₂ from atom 57, with 4 bonds to Ge and Si", "note": "SiO leaves.", "r²SCAN": 13.0}]}, {"quantity": "the frozen removal energy, in eV", "methods_and_checks": ["In VASP, on few k-points. The energy to take the kicked atoms far away with every atom frozen, theirs and the slab's, as single points on the r²SCAN structure. The slab and the free atoms are each neutral, and each the lowest that a few starting spins led to. The other methods start from r²SCAN's electronic states, and only rVV10 has long-range dispersion. Nothing relaxes, so it's more than a desorption energy. It can't be measured."], "members": [{"member": "O from atom 80, with 2 bonds to Si", "r²SCAN": 7.89, "r²SCAN+rVV10": 7.95, "PBEsol": 8.22, "RPBE": 7.3, "HSE06": 7.68}, {"member": "SiH from atom 64, with 3 bonds to Ge and O", "r²SCAN": 8.14, "r²SCAN+rVV10": 8.29, "PBEsol": 7.97, "RPBE": 6.93, "HSE06": 8.33}, {"member": "SiHO from atom 64, with 3 bonds to Ge and Si", "r²SCAN": 7.45, "r²SCAN+rVV10": 7.65, "PBEsol": 7.25, "RPBE": 6.24, "HSE06": 7.62}, {"member": "SiO₂ from atom 57, with 4 bonds to Ge and Si", "r²SCAN": 11.62, "r²SCAN+rVV10": 11.88, "PBEsol": 11.51, "RPBE": 9.98, "HSE06": 11.89}], "agreement": {"margin": 0.1, "all methods": {"on_each_member's_sign": {"agree": 4, "disagree": 0}, "on_each_pair's_order": {"agree": 4, "disagree": 1, "too_close_to_tell": 1}}, "r²SCAN+rVV10 against r²SCAN": {"on_each_member's_sign": {"agree": 4, "disagree": 0}, "on_each_pair's_order": {"agree": 6, "disagree": 0}, "mean_difference": 0.168, "mean_absolute_difference_as_percent_of_the_mean_size": 1.9, "mean_absolute_difference_in_changes_between_members_as_percent_of_their_mean_size": 5.1}, "PBEsol against r²SCAN": {"on_each_member's_sign": {"agree": 4, "disagree": 0}, "on_each_pair's_order": {"agree": 5, "disagree": 1}, "mean_difference": -0.0375, "mean_absolute_difference_as_percent_of_the_mean_size": 2.3, "mean_absolute_difference_in_changes_between_members_as_percent_of_their_mean_size": 12.9}, "RPBE against r²SCAN": {"on_each_member's_sign": {"agree": 4, "disagree": 0}, "on_each_pair's_order": {"agree": 5, "disagree": 1}, "mean_difference": -1.16, "mean_absolute_difference_as_percent_of_the_mean_size": 13.2, "mean_absolute_difference_in_changes_between_members_as_percent_of_their_mean_size": 24.7}, "HSE06 against r²SCAN": {"on_each_member's_sign": {"agree": 4, "disagree": 0}, "on_each_pair's_order": {"agree": 5, "disagree": 0, "too_close_to_tell": 1}, "mean_difference": 0.105, "mean_absolute_difference_as_percent_of_the_mean_size": 2.4, "mean_absolute_difference_in_changes_between_members_as_percent_of_their_mean_size": 11.4}}}]}